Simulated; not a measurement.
{"formula": "ZrNiGe2", "space_group": "P4/nmm", "property": "Bader charges", "method": {"name": "r²SCAN, with Bader's analysis of the density", "program": "our DFT code", "known_error": "In our tests on over 100 crystals, our DFT code's and VASP's mean charges of an element differed by 0.01 e in the median, and by about 0.3 e at most, in perchlorates, where our DFT code's match a calculation with all the electrons."}, "notes": ["Sites are numbered by element in the order of the structure's list, and are given only where an element's atoms differ by 0.05 e or more.", "A Bader charge is not an oxidation state: in a salt it's usually smaller, and in an alloy it also counts how the atoms share the space.", "Our own script averages the atoms' charges, and gives any maximum of the density on a bond between two like atoms of a non-metal or metalloid to those atoms.", "Electrons between the atoms, as in an electride, count as an atom's unless the density has a maximum there.", "The remaining notes are on the crystal's structure and ground state.", "r²SCAN can give a metal moments that are too large, or that the real one lacks, and can choose the wrong order."], "caution": "The crystal's structure or ground state is in some doubt; see the notes after the results.", "values": {"mean_charges_e": {"Zr": 1.56, "Ni": -0.29, "Ge": -0.64}, "charges_of_unlike_sites_e": {"Ge1": -0.6, "Ge2": -0.67}, "mean_basin_volumes_Å3": {"Zr": 14.1, "Ni": 12.5, "Ge": 19.0}}, "structure": {"origin_choice": 2, "cell": {"a": 3.774, "c": 9.081}, "sites": [["Zr", "2c", 0.25, 0.25, 0.2587], ["Ni", "2a", 0.75, 0.25, 0], ["Ge", "2b", 0.75, 0.25, 0.5], ["Ge", "2c", 0.25, 0.25, 0.8405]], "relaxed_in": "r²SCAN", "starting_structure": "a calculated one from the Alexandria database"}, "ground_state": {"method": "r²SCAN", "program": "our DFT code", "energy_above_hull_meV_per_atom": 49, "magnetic_order": "ferromagnetic", "kind_of_order_is_decided_in_this_method": false}, "notes_on_the_results": {"notes": ["The remaining notes are on the crystal's structure and ground state.", "The magnetic order is undecided, since the lowest states are too close to rank with confidence."]}, "run_times": {"this_property": ["Our DFT code, r²SCAN single point with Bader charges (8 atoms, 648 k-points, spin-polarised): 84 s on 4 vCPUs (AMD EPYC)."]}}